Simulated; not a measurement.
{"formula": "Cu2CdSnSe2S2", "space_group": "C2", "property": "effective masses", "method": {"name": "r²SCAN without spin–orbit coupling or phonons, as the bare bands' conductivity masses, averaged over each edge's carriers at 300 K", "program": "The DFT code and BoltzTraP2 26.3.1"}, "notes": ["A carrier's mass is the harmonic mean over directions.", "The distance to the next band is the least at one k-point, among the states within 0.1 eV of the edge.", "A density-of-states mass gives the effective density of states at 300 K, and can lie under the conductivity mass where a band isn't parabolic.", "Spin–orbit coupling on its heavy atoms can change the masses markedly.", "The remaining notes are on the crystal's structure and ground state.", "r²SCAN puts Cu's and Ag's filled d levels too high, so such a compound's gap is typically 0.6 to 1.1 eV too narrow, and can close."], "caution": "Some of these results are doubtful; see the notes after them.", "values": {"electron_mass_mₑ": 0.059, "electron_masses_by_direction_mₑ": {"at 5° from the normal to the bc plane": 0.053, "at 5° from c": 0.062, "along b": 0.063}, "electron_density_of_states_mass_mₑ": 0.05, "effective_density_of_conduction_states_at_300_K_per_cm3": 2.8e+17, "conduction_bottom_at": "Γ", "distance_to_the_next_conduction_band_eV": 1.97, "hole_mass_mₑ": 0.89, "hole_masses_by_direction_mₑ": {"at 12° from the normal to the ab plane": 0.75, "along b": 0.87, "at 12° from a": 1.1}, "hole_density_of_states_mass_mₑ": 1.8, "effective_density_of_valence_states_at_300_K_per_cm3": 5.9e+19, "valence_top_at": "Γ", "distance_to_the_next_valence_band_eV": 0.01}, "structure": {"cell": {"a": 12.514, "b": 5.706, "c": 5.722, "beta": 116.73}, "sites": [["Cu", "4c", 0.2497, 0, 0.7203], ["Cd", "2a", 0, 0.992, 0], ["Sn", "2b", 0, 0.5105, 0.5], ["Se", "4c", 0.143, 0.2598, 0.8858], ["S", "4c", 0.1374, 0.7453, 0.3945]], "relaxed_in": "r²SCAN", "starting_structure": "a calculated one from the Open Quantum Materials Database"}, "ground_state": {"method": "r²SCAN", "program": "dft", "energy_above_hull_meV_per_atom": 16, "magnetic_order": "none"}, "notes_on_the_results": {"notes": ["The gap of these bands, 0.12 eV, is well under HSE06's with spin–orbit coupling, 0.83, so a light band's mass is probably too light."], "on_the_method": {"known_error": "These bands' gap is far from HSE06's, which our tests don't cover, and a light band's mass can then be off by a factor of two or more."}}, "run_times": {"this_property": ["r²SCAN single point with band energies (8 atoms, 128 k-points, bands at 86 k-points): 25 s on 4 vCPUs (AMD EPYC).", "r²SCAN single point with band energies, 4 runs (8 atoms, 128 k-points): from 18 s (bands at 320 k-points) to 23 s (bands at 284 k-points) on 16 vCPUs (AMD EPYC), summing to 79 s.", "BoltzTraP2, band interpolation and Boltzmann transport (8 atoms, 4 bands, 611 irreducible k-points): 6 s on 4 vCPUs (AMD EPYC).", "Together these used 23 vCPU-minutes."]}}